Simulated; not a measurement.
{"formula": "Sc5Pt4Au", "space_group": "P4/mmm", "property": "relaxed structure and formation energy", "method": {"name": "r²SCAN", "program": "our DFT code", "known_error": "On alloys and other crystals with few anions or none in our tests, it missed measured formation enthalpies by 0.05 eV per atom and volumes by 1.5% on average. Its competing phases and elements may have used any of our builds. Put on one zero, their energies agreed within 0.13 meV per atom in nine of ten, but about one magnetic run in fifty ended in another state."}, "notes": ["A learned potential took the relaxation's first steps, and DFT finished it. No distortion of lower symmetry was looked for, except any that an order of spins or orbitals brings, so the crystal may be unstable against one.", "The values with spin–orbit coupling rest on a further run, with no atom moved. All the others leave it out. In our tests on six compounds, our DFT code and VASP differed by 0.01 eV per atom on average in the coupling's effect on the formation energy.", "The hull is built from a list of measured and predicted phases of these elements, in the same method. Most of those were relaxed by a learned potential and then loosely by DFT, which in a few left the potential's cell as it was.", "In our tests the cohesive energies of 22 transition metals missed by 0.4 eV per atom on average, and a compound carries its elements' errors in proportion.", "The states at the Fermi level are averaged over about 0.1 eV.", "A label such as Sc1 counts that element's sites, in the structure's order.", "The formation energy is relative to hcp Sc (ferromagnetic in r²SCAN, unlike the real metal; the moments lower that metal by about 40 meV per Sc atom), fcc Pt and fcc Au.", "Our list of phases has no other structure of this formula, so none was compared."], "structure": {"cell": {"a": 3.309, "c": 16.473}, "sites": [["Sc", "1a", 0, 0, 0], ["Sc", "2g", 0, 0, 0.196], ["Sc", "2g", 0, 0, 0.3928], ["Pt", "2h", 0.5, 0.5, 0.0979], ["Pt", "2h", 0.5, 0.5, 0.2948], ["Au", "1d", 0.5, 0.5, 0.5]], "relaxed_in": "r²SCAN", "before_relaxation": {"source": "a calculated one from the Alexandria database", "space_group": "P4/mmm", "cell": {"a": 3.282, "c": 16.991}, "sites": [["Sc", "1a", 0, 0, 0], ["Sc", "2g", 0, 0, 0.1976], ["Sc", "2g", 0, 0, 0.3948], ["Pt", "2h", 0.5, 0.5, 0.0991], ["Pt", "2h", 0.5, 0.5, 0.2964], ["Au", "1d", 0.5, 0.5, 0.5]]}}, "values": {"formation_energy_eV_per_atom": -1.216, "energy_above_hull_meV_per_atom": 12, "cohesive_energy_eV_per_atom": 5.84, "band_gap_eV": 0.0, "states_at_fermi_level_per_eV_per_atom": 0.58, "unenhanced_sommerfeld_coefficient_mJ_per_K2_per_mol_of_atoms": 1.37, "density_g_per_cm3": 11.07, "volume_Å3_per_atom": 18.04, "magnetic_order": "none", "formation_energy_with_spin_orbit_eV_per_atom": -1.203, "band_gap_with_spin_orbit_eV": 0.0, "states_at_fermi_level_with_spin_orbit_per_eV_per_atom": 0.53, "dimensions_of_bonding": 3, "is_polar": false, "nearest_neighbours_Å": {"Sc–Pt": 2.84, "Sc–Au": 2.93}, "neighbours": {"Sc1": "8 Pt at 2.84 Å and 6 Sc (2 at 3.23 and 4 at 3.31 Å)", "Sc2": "8 Pt (4 at 2.84 and 4 at 2.85 Å) and 6 Sc (1 at 3.23, 1 at 3.24 and 4 at 3.31 Å)", "Sc3": "4 Pt at 2.84 Å, 4 Au at 2.93 Å and 6 Sc (1 at 3.24, 4 at 3.31 and 1 at 3.53 Å)", "Pt1": "8 Sc at 2.84 Å and 6 Pt (1 at 3.23, 1 at 3.24 and 4 at 3.31 Å)", "Pt2": "8 Sc (4 at 2.84 and 4 at 2.85 Å), 5 Pt (1 at 3.24 and 4 at 3.31 Å) and 1 Au at 3.38 Å", "Au": "8 Sc at 2.93 Å, 4 Au at 3.31 Å and 2 Pt at 3.38 Å"}, "lowest_mixture_of_other_formulas": [{"formula": "ScPt", "space_group": "Cmcm", "share_of_atoms": 0.8, "formation_energy_eV_per_atom": -1.32, "structure_is_from": "OQMD"}, {"formula": "ScAu", "space_group": "Cmcm", "share_of_atoms": 0.2, "formation_energy_eV_per_atom": -0.86, "structure_is_by_analogy": true}], "energy_above_that_mixture_meV_per_atom": 12}, "notes_on_the_results": {"notes": ["The ScPt in the mixture lies 15 meV per atom below a measured form, which is in space group Pm-3m (COD 1523662).", "The ScAu in the mixture lies 5 meV per atom below a measured form, which is in space group Pm-3m (COD 1510291).", "The relaxed crystal is itself among the listed phases, one from Alexandria.", "No lower state came from starting with parallel spins."]}, "run_times": {"relaxation_and_ground_state": ["The learned potential PET-MAD, first guess at the structure, which DFT may not use (10 atoms): 16 s on 4 vCPUs (Intel Xeon).", "Our DFT code, r²SCAN single point, 5 runs (10 atoms): from 12 s (50 k-points, spin-polarised) to 23 s (256 k-points, spin-polarised, light settings) on 4 vCPUs (AMD EPYC), summing to 89 s.", "Our DFT code, r²SCAN relaxation (10 atoms, 256 k-points, 4 steps): 11 s on 16 vCPUs (AMD EPYC).", "Our DFT code, r²SCAN single point with band energies (10 atoms, 288 k-points, bands at 141 k-points): 10 s on 16 vCPUs (AMD EPYC).", "Our DFT code, r²SCAN single point with density of states (10 atoms, 98 k-points, 784-point k-mesh for the density of states): 21 s on 4 vCPUs (AMD EPYC).", "Our DFT code, r²SCAN+SOC single point with density of states (10 atoms, 98 k-points, 784-point k-mesh for the density of states): 25 s on 16 vCPUs (AMD EPYC).", "Together these used 21 vCPU-minutes."]}}